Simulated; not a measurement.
{"material": "amorphous SiO₂/largely crystalline HfO₂ with an oxide layer of 75% Ce and 25% Tc", "family": "dipole layers between amorphous silica and largely crystalline hafnia", "design": {"dopant": "Ce", "codopant": "Tc", "share": 25}, "added_cations_1e14_per_cm2": {"Ce": 5.44, "Tc": 1.81}, "method": "Learned potentials made this structure. NEP89 quenched the two films, and PET-MAD relaxed them, and then, with every mass set to 25 u, melted the middle of the stack at 5000 K, held it at 3200 K for 4.5 ps, cooled it to 1400 K in 9 ps and then to 100 K, and relaxed it. r²SCAN at 500 eV (PAW, Γ point, dipole correction) then relaxed it for up to 12 steps, towards 0.12 eV/Å. Atoms tagged 0 stayed where the potentials put them, and those tagged 2 moved as one body. The undoped stacks' and crystalline oxides' values were calculated beforehand in the DFT code, with the same PAW files. A threshold shift is the vacuum step of a blank, which is the same stack with a layer of HfO₂, less this stack's. In trials with Tc alone, no chain of bonds joined the silica to the hafnia in 8 of 11 cells. The shift of such a cell is that of two separate faces with the oxide between them, and not of a bonded gate stack.", "check_against_measurements": "This method missed its check: for six elements, differences between mean shifts were 0.32 V off, where 0.25 was allowed and predicting no change gives 0.44. That supports a large change's direction, and not its size. The other quantities are unchecked. No measured shift was compared for Ce. No measured shift was compared for Tc.", "limits": "There is no silicon channel, gate metal or fixed charge, and the layer was put at the interface by hand. The potentials have no explicit long-range electrostatics. PET-MAD's energies favour large dipoles more than r²SCAN's do, so it probably exaggerates differences between layers. The slab's free faces can set its gap. The melt's height is fixed by an assumed volume for each oxide, which the added thickness mostly repeats.", "note": "This is one small glass. Its step scatters from glass to glass by 0.6 to 1.2 V, depending on the layer, so only the mean of many is a prediction. A state's shares are as the DFT code divides it among the atoms, and another division would give other shares.", "zero_of_the_shifts": "The blank only adds HfO₂ to HfO₂, which should shift nothing, yet its vacuum step lies 0.26 ± 0.05 V from that of the stack with no layer, for an unknown cause. So the zero of these shifts is unsure by about that much, and those from the blank were mostly more negative than the measured ones.", "threshold_shift_of_all_cells_V": {"mean": -0.52, "standard_error": 0.061, "cells": 114, "mean_from_the_stack_with_no_layer": -0.253}, "r2SCAN": {"vacuum_step_hafnia_less_silica_eV": -0.61, "slab_gap_eV": 1.127, "highest_filled_state_shares": {"Si": 0.0, "O": 0.95, "Hf": 0.04, "Tc": 0.0, "Ce": 0.01}, "lowest_empty_state_shares": {"Si": 0.0, "O": 0.07, "Hf": 0.0, "Tc": 0.04, "Ce": 0.89}, "threshold_shift_V": -0.638, "largest_force_left_eV_per_angstrom": 1.458, "dopants": {"Ce": {"effective_coordination_number": 4.76, "oxygen_bond_angstrom": 2.2, "share_of_its_oxygens_on_Si": 0.34, "share_of_its_oxygens_on_Hf": 0.52}, "Tc": {"effective_coordination_number": 4.08, "oxygen_bond_angstrom": 1.734, "share_of_its_oxygens_on_Si": 0.0, "share_of_its_oxygens_on_Hf": 0.44}}, "Si_O_Si_bridges": 43, "oxygens_on_one_Si": 10, "O_O_bonds": 0}, "structure_from_the_learned_potentials": {"cell_angstrom": [10.5, 10.5, 30.0], "elements": "Si O O O O O O Si O Si O O Si O Si Si O O O O O O O Si O Si Si Si O Si O O Si O Si O O O Si Si O O O O O O Si Si O O O O O O Si Si O O O O O Si Si O O O O Si O Si O Si Hf O O Hf O O Hf Hf Hf O O Hf O O Hf O O O O O O Hf Hf O O Hf O O O O O O O O Hf O O Hf O O Hf Hf O O Hf O O O O O O Hf O Hf O O O Hf O O O Hf Hf Hf Hf O O O O O Hf Hf O Tc O Ce O O O Ce O O Ce O O O O Tc O O O Ce O Ce O O O O Ce", "tags": "111010101010111010011001010101100011111010010110000111001101001101000001211112221112221121212212111211121112221221221211222121111212212121212222111111111111111111111111111", "positions_angstrom": [[7.107, 3.923, 11.957], [1.931, 0.125, 11.241], [1.315, 6.483, 13.995], [4.388, 4.452, 6.1], [2.425, 4.103, 14.509], [7.135, 4.186, 6.033], [2.749, 2.504, 11.848], [8.097, 5.47, 6.409], [6.276, 2.534, 12.044], [2.338, 1.19, 5.845], [6.395, 1.288, 9.838], [5.652, 2.505, 7.478], [6.051, 7.893, 9.586], [7.004, 6.606, 9.884], [9.635, 2.884, 13.368], [0.326, 8.301, 8.47], [8.426, 8.214, 11.89], [5.387, 7.601, 8.078], [7.51, 8.94, 7.011], [8.453, 10.353, 17.236], [5.72, 5.389, 15.271], [2.685, 3.723, 7.812], [7.8, 0.941, 7.602], [1.449, 3.36, 11.356], [9.202, 10.196, 5.456], [6.087, 1.086, 11.41], [0.176, 9.542, 5.787], [2.382, 5.276, 13.425], [9.549, 5.746, 5.708], [3.122, 1.188, 11.018], [0.166, 8.843, 14.542], [5.148, 8.707, 5.816], [6.307, 1.23, 8.249], [0.181, 9.492, 7.401], [0.892, 9.449, 10.914], [6.126, 5.032, 12.558], [9.473, 7.951, 9.293], [4.937, 8.153, 10.72], [7.318, 5.206, 9.159], [5.132, 10.328, 6.072], [8.379, 3.802, 12.924], [1.743, 5.409, 5.872], [5.978, 4.854, 8.314], [1.817, 4.854, 11.928], [0.517, 6.892, 7.679], [3.391, 1.58, 9.469], [5.432, 5.848, 13.773], [0.481, 6.482, 6.105], [0.49, 7.967, 5.32], [2.345, 2.781, 5.387], [3.814, 0.568, 5.527], [7.188, 9.102, 9.718], [1.428, 8.746, 9.552], [0.11, 2.861, 12.063], [2.765, 4.144, 6.242], [6.256, 7.944, 6.747], [7.576, 4.186, 10.401], [5.948, 7.39, 13.594], [8.501, 5.274, 7.984], [4.507, 0.579, 11.587], [6.557, 0.323, 5.41], [7.849, 10.387, 6.34], [1.321, 8.139, 13.662], [9.823, 9.986, 10.752], [1.267, 0.123, 5.215], [1.276, 2.961, 9.75], [5.297, 0.058, 7.698], [2.272, 2.344, 8.558], [1.971, 1.234, 7.428], [5.749, 4.013, 6.924], [7.004, 6.656, 6.129], [8.641, 8.773, 10.405], [10.048, 2.187, 24.35], [7.178, 0.479, 21.095], [7.216, 7.414, 21.131], [0.9, 5.828, 20.662], [1.632, 9.552, 18.858], [3.65, 3.936, 24.776], [2.208, 7.435, 23.255], [4.799, 5.684, 24.343], [3.082, 0.445, 19.382], [9.258, 1.344, 13.67], [4.854, 9.625, 15.161], [10.046, 5.686, 24.358], [6.048, 5.685, 22.758], [6.09, 0.434, 24.724], [10.32, 5.46, 15.843], [4.532, 2.301, 18.991], [8.899, 7.438, 24.785], [4.802, 7.214, 20.528], [8.902, 0.443, 24.784], [2.035, 4.037, 21.1], [8.9, 3.935, 24.78], [4.797, 9.182, 24.348], [0.615, 9.186, 20.6], [0.798, 9.18, 22.773], [6.146, 1.263, 16.16], [6.695, 5.865, 17.021], [6.659, 1.468, 18.761], [0.841, 3.938, 24.723], [10.072, 4.41, 20.272], [7.001, 9.154, 19.221], [7.17, 3.795, 21.106], [3.326, 9.183, 22.961], [0.171, 7.164, 16.849], [1.96, 7.596, 21.143], [3.253, 3.96, 19.466], [8.577, 2.188, 22.961], [0.842, 0.436, 24.723], [7.463, 7.437, 23.251], [6.681, 3.689, 17.307], [3.65, 7.434, 24.775], [10.049, 9.186, 24.36], [6.03, 5.458, 20.596], [8.576, 9.189, 22.974], [3.322, 5.685, 22.959], [8.444, 0.359, 19.32], [0.805, 2.185, 22.767], [4.656, 3.889, 20.91], [4.147, 3.037, 16.715], [0.796, 5.689, 22.771], [3.329, 2.184, 22.966], [6.091, 3.941, 24.723], [5.898, 2.144, 20.674], [3.651, 0.433, 24.779], [5.63, 9.186, 20.691], [9.448, 1.978, 18.872], [4.23, 9.195, 19.141], [7.34, 5.761, 19.05], [7.464, 0.438, 23.256], [1.082, 0.62, 16.411], [8.575, 5.688, 22.97], [6.09, 7.431, 24.719], [8.314, 7.501, 19.423], [7.461, 3.938, 23.251], [3.868, 7.188, 18.768], [4.797, 2.185, 24.355], [8.462, 5.359, 16.171], [6.051, 2.191, 22.773], [5.234, 7.409, 17.28], [0.84, 7.437, 24.733], [6.051, 9.181, 22.766], [2.212, 3.934, 23.25], [2.214, 0.434, 23.252], [2.302, 5.81, 19.099], [3.244, 10.133, 15.687], [2.861, 0.923, 14.597], [0.195, 2.432, 20.448], [7.859, 7.58, 17.326], [4.811, 5.285, 18.761], [3.839, 5.987, 13.325], [6.672, 9.308, 16.814], [2.068, 2.298, 18.982], [3.747, 0.463, 17.18], [1.657, 2.653, 15.987], [4.612, 0.496, 20.834], [10.327, 3.612, 14.643], [9.987, 7.26, 20.531], [9.855, 0.335, 20.847], [5.62, 2.358, 17.346], [0.846, 4.261, 17.003], [7.618, 9.183, 14.875], [1.977, 0.329, 21.074], [8.78, 9.779, 13.368], [2.797, 8.812, 13.755], [4.865, 8.865, 12.752], [9.621, 9.127, 19.05], [0.873, 8.357, 12.103], [6.75, 10.408, 12.272], [2.446, 8.739, 16.349], [0.103, 9.238, 16.957]]}, "structure_after_r2SCAN": {"cell_angstrom": [10.5, 10.5, 30.0], "elements": "Si O O O O O O Si O Si O O Si O Si Si O O O O O O O Si O Si Si Si O Si O O Si O Si O O O Si Si O O O O O O Si Si O O O O O O Si Si O O O O O Si Si O O O O Si O Si O Si Hf O O Hf O O Hf Hf Hf O O Hf O O Hf O O O O O O Hf Hf O O Hf O O O O O O O O Hf O O Hf O O Hf Hf O O Hf O O O O O O Hf O Hf O O O Hf O O O Hf Hf Hf Hf O O O O O Hf Hf O Tc O Ce O O O Ce O O Ce O O O O Tc O O O Ce O Ce O O O O Ce", "tags": "111010101010111010011001010101100011111010010110000111001101001101000001211112221112221121212212111211121112221221221211222121111212212121212222111111111111111111111111111", "positions_angstrom": [[7.172, 3.949, 11.912], [1.981, 0.095, 11.243], [1.38, 6.461, 13.934], [4.388, 4.452, 6.1], [2.16, 4.133, 14.686], [7.135, 4.186, 6.033], [2.783, 2.482, 11.835], [8.097, 5.47, 6.409], [6.317, 2.576, 12.06], [2.338, 1.19, 5.845], [6.413, 1.354, 9.822], [5.652, 2.505, 7.478], [6.076, 7.898, 9.568], [7.019, 6.608, 9.868], [9.604, 2.854, 13.395], [0.326, 8.301, 8.47], [8.394, 8.198, 11.876], [5.387, 7.601, 8.078], [7.51, 8.94, 7.011], [8.693, 10.555, 16.919], [5.865, 5.333, 15.206], [2.685, 3.723, 7.812], [7.8, 0.941, 7.602], [1.429, 3.27, 11.386], [9.202, 10.196, 5.456], [6.134, 1.149, 11.389], [0.176, 9.542, 5.787], [2.354, 5.134, 13.474], [9.549, 5.746, 5.708], [3.164, 1.168, 11.007], [0.323, 8.809, 14.362], [5.148, 8.707, 5.816], [6.307, 1.23, 8.249], [0.181, 9.492, 7.401], [0.952, 9.422, 10.872], [6.199, 5.079, 12.472], [9.497, 7.936, 9.31], [4.985, 8.178, 10.713], [7.324, 5.208, 9.145], [5.132, 10.328, 6.072], [8.472, 3.856, 12.836], [1.743, 5.409, 5.872], [5.978, 4.854, 8.314], [1.732, 4.754, 11.989], [0.517, 6.892, 7.679], [3.404, 1.574, 9.458], [5.443, 5.748, 13.731], [0.481, 6.482, 6.105], [0.49, 7.967, 5.32], [2.345, 2.781, 5.387], [3.814, 0.568, 5.527], [7.219, 9.108, 9.686], [1.47, 8.787, 9.481], [0.154, 2.693, 12.153], [2.765, 4.144, 6.242], [6.256, 7.944, 6.747], [7.613, 4.171, 10.354], [5.834, 7.322, 13.61], [8.501, 5.274, 7.984], [4.571, 0.608, 11.581], [6.557, 0.323, 5.41], [7.849, 10.387, 6.34], [1.477, 8.076, 13.489], [9.868, 9.948, 10.775], [1.267, 0.123, 5.215], [1.261, 2.908, 9.768], [5.297, 0.058, 7.698], [2.272, 2.344, 8.558], [1.971, 1.234, 7.428], [5.749, 4.013, 6.924], [7.004, 6.656, 6.129], [8.654, 8.762, 10.4], [10.429, 2.399, 24.059], [7.555, 0.696, 20.805], [7.585, 7.607, 20.841], [1.293, 6.017, 20.359], [2.035, 9.683, 18.634], [4.031, 4.148, 24.486], [2.589, 7.646, 22.964], [5.18, 5.896, 24.052], [3.448, 0.619, 19.106], [9.084, 1.36, 13.675], [4.916, 9.899, 14.977], [10.427, 5.898, 24.068], [6.429, 5.897, 22.467], [6.471, 0.646, 24.433], [10.515, 5.516, 15.626], [4.913, 2.398, 18.752], [9.28, 7.649, 24.494], [5.161, 7.491, 20.218], [9.283, 0.655, 24.494], [2.431, 4.24, 20.772], [9.28, 4.147, 24.489], [5.178, 9.394, 24.058], [0.971, 9.381, 20.33], [1.179, 9.392, 22.482], [6.296, 1.46, 15.997], [7.012, 6.062, 16.746], [7.126, 1.834, 18.535], [1.222, 4.15, 24.432], [10.452, 4.582, 20.046], [7.396, 9.397, 18.971], [7.534, 4.019, 20.815], [3.707, 9.395, 22.67], [0.415, 7.14, 16.772], [2.333, 7.793, 20.844], [3.662, 4.172, 19.114], [8.958, 2.399, 22.67], [1.223, 0.648, 24.432], [7.844, 7.648, 22.96], [7.17, 3.895, 16.972], [4.031, 7.646, 24.485], [10.43, 9.398, 24.069], [6.409, 5.677, 20.312], [8.958, 9.4, 22.683], [3.703, 5.897, 22.669], [8.838, 0.598, 18.983], [1.186, 2.397, 22.477], [5.032, 4.105, 20.566], [4.567, 3.451, 16.691], [1.177, 5.901, 22.48], [3.71, 2.395, 22.676], [6.472, 4.153, 24.432], [6.273, 2.348, 20.422], [4.032, 0.644, 24.488], [6.008, 9.421, 20.419], [9.958, 2.111, 18.443], [4.687, 9.482, 18.703], [7.717, 5.962, 18.755], [7.845, 0.649, 22.966], [1.121, 0.547, 16.065], [8.956, 5.9, 22.679], [6.471, 7.643, 24.428], [8.671, 7.698, 19.148], [7.842, 4.15, 22.96], [4.207, 7.432, 18.486], [5.178, 2.396, 24.065], [8.647, 5.749, 15.687], [6.432, 2.403, 22.482], [5.555, 7.603, 16.954], [1.221, 7.649, 24.442], [6.432, 9.392, 22.475], [2.593, 4.146, 22.96], [2.594, 0.645, 22.961], [2.691, 6.004, 18.782], [3.286, 10.343, 15.448], [2.733, 0.755, 14.164], [0.62, 2.637, 20.206], [8.191, 7.836, 17.084], [5.2, 5.551, 18.485], [3.865, 5.664, 13.338], [6.849, 9.517, 16.657], [2.414, 2.51, 18.679], [3.639, 0.852, 16.818], [1.268, 2.639, 16.332], [4.959, 0.667, 20.579], [10.19, 3.529, 14.741], [10.372, 7.448, 20.203], [10.219, 0.597, 20.509], [6.017, 2.655, 17.149], [0.69, 4.393, 17.088], [7.495, 9.23, 14.621], [2.323, 0.564, 20.781], [8.881, 9.785, 13.306], [2.975, 8.654, 13.526], [5.11, 8.927, 12.735], [9.953, 9.349, 18.797], [0.955, 8.231, 11.953], [6.885, 10.474, 12.157], [2.633, 8.87, 16.107], [0.259, 9.198, 16.704]]}, "run_times": ["melt and quench of 2 cells with the learned potential PET-MAD, 64 runs (171 atoms): 2,659 to 7,281 s each on 4 vCPUs (AMD EPYC, Intel Xeon).", "r²SCAN relaxation, 127 runs (171 atoms): 703 to 15,956 s each on 16 vCPUs (AMD EPYC, Intel Xeon).", "HSE06 single point, 4 runs (171 atoms): 905 to 3,491 s each on 16 vCPUs (AMD EPYC, Intel Xeon).", "r²SCAN relaxation, with no result as it passed its time limit: 21,604 s on 16 vCPUs (AMD EPYC)."]}